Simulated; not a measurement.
{"formula": "Ni5InGa2", "space_group": "I4/mmm", "property": "Bader charges", "method": {"name": "r²SCAN, with Bader's analysis of the density", "program": "our DFT code", "known_error": "In our tests on over 100 crystals, our DFT code's and VASP's mean charges of an element differed by 0.01 e in the median, and by about 0.3 e at most, in perchlorates, where our DFT code's match a calculation with all the electrons."}, "notes": ["Sites are numbered by element in the order of the structure's list, and are given only where an element's atoms differ by 0.05 e or more.", "A Bader charge is not an oxidation state: in a salt it's usually smaller, and in an alloy it also counts how the atoms share the space.", "Our own script averages the atoms' charges, and gives any maximum of the density on a bond between two like atoms of a non-metal or metalloid to those atoms.", "Electrons between the atoms, as in an electride, count as an atom's unless the density has a maximum there."], "values": {"mean_charges_e": {"Ni": -0.24, "In": 0.52, "Ga": 0.34}, "charges_of_unlike_sites_e": {"Ni1": -0.14, "Ni2": -0.27}, "mean_basin_volumes_Å3": {"Ni": 12.1, "In": 14.7, "Ga": 11.3}}, "structure": {"cell": {"a": 3.832, "c": 13.371}, "sites": [["Ni", "2a", 0, 0, 0], ["Ni", "8g", 0, 0.5, 0.1351], ["In", "2b", 0, 0, 0.5], ["Ga", "4e", 0, 0, 0.2462]], "relaxed_in": "r²SCAN", "starting_structure": "a calculated one from the Alexandria database"}, "ground_state": {"method": "r²SCAN", "program": "our DFT code", "energy_above_hull_meV_per_atom": 80, "magnetic_order": "none"}, "run_times": {"this_property": ["Our DFT code, r²SCAN single point with Bader charges (8 atoms, 972 k-points): 22 s on 4 vCPUs (AMD EPYC)."]}}